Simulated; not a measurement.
{"property": "core-level binding energies and their shifts (XPS)", "molecule": "TiCl4", "molecule_name": "titanium tetrachloride", "structure_from": "One conformer of a single free molecule, which r²SCAN+rVV10 in our DFT code relaxed from the learned potential OrbMol's. Some such vapours are largely dimers, and some of these compounds may never have been made.", "series": ["Core levels of compounds of Ti, as free molecules, changing the ligands", "Core levels of the compounds MCl4, as free molecules, changing the central atom M"], "definition": "A binding energy is the energy that takes one electron out of that atom's core shell, with the other electrons relaxed and the nuclei held, as in the main line of an X-ray photoelectron spectrum (XPS). It counts from the vacuum level. A shift is this line less the other, so that a positive one is a higher binding energy. Its initial-state part is the change in the depth of the shell's Kohn–Sham level without a hole, and its final-state part is the rest, which is negative where the hole is better screened. Satellites, multiplets and vibrations are left out.", "method": "Plane-wave PAW DFT in VASP 6.6.1, in r²SCAN, HSE06, RPBE and PBEsol, all on that one structure, with a cutoff of 450 eV, real-space projectors, Gaussian smearing of 0.05 eV and a cube 14 Å wide, with the Coulomb kernel cut off. The PAW files are Ti_sv and Cl_GW. Each energy is the difference of two self-consistent total energies, with and without the hole (ΔSCF). The hole is spherical and has no spin, and the rest of the core is frozen. The runs have no spin. The electron leaves the molecule. With a hole the bands' fillings are held, with few or no empty bands, so VASP's warnings of too few bands and of their order are expected. The energy is minimised until a step gains under 3 meV, or for at most 40 steps (twice, if those still gain over 30), in PBEsol from the ground state's orbitals, and then in each other functional from the last one's. That aims at the state which grows out of the ground state, though where the hole pulls an empty level down, electrons can drift into it. Charges are Bader's, from critic2, and count the hole's own. They're only a rough guide to a shift, since a hole makes its atom's basin swell, and the border between two atoms of one element moves easily.", "scale": "The calculation gives only differences, so each functional is made to match one measured line of each element, which no shift depends on: Ti 2p3/2 at 453.8 eV from the Fermi level in titanium (as given by the X-Ray Data Booklet), with HSE06 made to match r²SCAN on TiCl4 gas instead; Cl 2p3/2 at 207.39 eV in HCl gas (as given by Beach, 1985). ", "known_errors": "Our lab check was on free molecules. r²SCAN missed 90 measured shifts between two gases or two atoms of one by 0.14 eV on average, or 7% of their mean size (HSE06 by 0.16 eV, RPBE by 0.21 eV and PBEsol by 0.17 eV), and by 0.8 at most, and had the right sign in 86 of the 86 of 0.2 eV or more. That met our own marks. A transition metal's own line in a compound is less sure: r²SCAN missed 6 measured shifts of Ti, Cr, Fe and Co between gases by 0.45 eV on average, or 18% (HSE06 by 0.30 eV). The scale of Ti is set in a metallic crystal, and carries over to other materials less well. On such scales r²SCAN's binding energies of gases were off from measurements by -0.1 to +0.1 eV for Sn, -1.2 to -0.3 eV for Ti, -1.1 to -0.3 eV for Cr, +0.3 to +0.4 eV for Fe and +0.2 to +0.9 eV for Co (at most 0.3%), and no other element was tested. A distance between such a line and another element's has that error too, and shifts between like compounds should be surer. On the molecules by which we chose the PAW files, r²SCAN's shifts differed on average from those of all-electron PySCF, whose whole core relaxes, by 0.09 eV for Ti (3%; 3 molecules; 0.10 eV in the final-state part alone) and 0.09 eV for Cl (3%; 7 molecules; 0.03 eV in the final-state part alone). A line also depends on its structure: bonds 0.02 Å shorter moved one molecule's Hf 4f by 0.22 eV.", "second_code": "PySCF repeated the shifts on the same structures, also with a spherical hole that has no spin, but always in the line's own shell, and with the whole core relaxed. Its r²SCAN has all electrons, scalar relativity (X2C), and Dyall's triple-zeta basis, with its core functions on the hole's atom. That missed 84 of our check's measured shifts by 0.14 eV on average, or 7%, where VASP's r²SCAN missed them by 0.13.", "lines": [{"line": "Ti 2p3/2", "atom": "Ti1", "which_is": "Ti bonded to 4 Cl", "atoms_like_it_with_itself": 1, "bond_lengths_ang": {"Cl": [2.17, 2.17, 2.17, 2.17]}, "binding_energy_eV": {"r²SCAN": 464.96, "HSE06": 464.96, "RPBE": 464.6, "PBEsol": 464.55}, "in_r²SCAN": {"bader_charge_without_and_with_the_hole_e": [1.99, 1.73]}}, {"line": "Cl 2p3/2", "atom": "Cl2", "which_is": "Cl bonded to Ti", "atoms_like_it_with_itself": 4, "bond_lengths_ang": {"Ti": [2.17]}, "binding_energy_eV": {"r²SCAN": 206.03, "HSE06": 206.06, "RPBE": 205.91, "PBEsol": 206.03}, "shifts": [{"from": "free HCl's Cl bonded to H", "eV": {"r²SCAN": -1.36, "HSE06": -1.32, "RPBE": -1.48, "PBEsol": -1.36}, "initial-state_part_in_r²SCAN_eV": 0.32, "final-state_part_in_r²SCAN_eV": -1.68}], "that_shift_in_PySCF": {"eV": {"r²SCAN": -1.33}}, "in_r²SCAN": {"bader_charge_without_and_with_the_hole_e": [-0.5, 0.14]}}], "agreement_of_the_functionals": {"shifts_whose_sign_they_agree_on": 1, "shifts_whose_sign_they_disagree_on": 0, "their_mean_span": "0.15 eV, or 11% of the shifts' mean size"}, "structure": {"about": "In Å. The atoms with lines are numbered.", "atoms": ["Ti1 0.00 0.00 0.00", "Cl2 -0.44 -0.81 1.97", "Cl 1.57 -1.18 -0.94", "Cl 0.66 2.06 0.20", "Cl -1.79 -0.07 -1.23"]}, "run_times": ["a molecule's ground state and core hole in PySCF, in r²SCAN, 2 runs (5 atoms): 81 to 484 s each on 16 vCPUs (AMD EPYC, Intel Xeon)."]}